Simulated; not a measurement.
{"formula": "Ti2SnC", "space_group": "P6_3/mmc", "property": "orbital make-up of the electronic states", "method": {"name": "r²SCAN, with Löwdin's projections of the states", "program": "our DFT code", "known_error": "In our tests on 61 crystals, our DFT code and VASP agreed within 0.05 eV on a centre and 1 point on a share nine times in ten, but another choice of orbitals often changes a share by 10 to 60% of itself, and typically moves a centre by 0.1 eV, or by 0.3 for an early metal's d and 0.7 for a metal's p."}, "notes": ["Our DFT code projects the states on free atoms' orbitals, made orthogonal by Löwdin's method, and our own script averages over energy, so counts and shares are approximate.", "A shell's centre is the mean energy of the middle 80% of its filled states, over all its element's atoms, and its marks are the means around their 10% and 90% points. Its count includes its share of the bonds, so a formally empty shell has one too.", "Energies are from the Fermi level, and states are counted down to −17 eV. A shell may have gaps between its marks, so its centre is a mean and needn't be a level. Weight in a distant band can pull a mark far out, and the centre too.", "Densities of states are of both spins, and are converged to about 5%, except beside narrow peaks and in dips. Those at the Fermi level are averaged over about 0.1 eV, so beside a steep edge they take in its tail.", "The rest of the states lies in shells that aren't named, such as most elements' outer s, or in no orbital, as between the atoms. Most metals' empty p shells aren't projected on, so their neighbours' counts and shares take in part of that weight.", "These states are calculated without spin–orbit coupling, which would split Sn 5p."], "values": {"filled_shells": {"Ti 3d": {"electrons_per_atom": 2.9, "centre_eV": -2.62, "lower_mark_eV": null, "upper_mark_eV": -0.5}, "Sn 5s": {"electrons_per_atom": 1.4, "centre_eV": -7.85, "lower_mark_eV": -10.8, "upper_mark_eV": -3.4}, "Sn 5p": {"electrons_per_atom": 2.9, "centre_eV": null, "lower_mark_eV": null, "upper_mark_eV": -1.6}, "C 2p": {"electrons_per_atom": 3.4, "centre_eV": -3.76, "lower_mark_eV": -5.1, "upper_mark_eV": -2.8}}, "states_at_the_fermi_level_per_eV_per_atom": 0.43, "mean_states_per_eV_per_atom_in_ranges_from_the_fermi_level": {"−1.5 to 0 eV": 0.36, "−0.3 to 0 eV": 0.36, "0 to 0.3 eV": 0.51, "0 to 1.5 eV": 0.76}, "shares_at_the_fermi_level_percent": {"Ti 3d": 81, "Sn 5p": 11, "C 2p": 3, "Sn 5s": 1, "the rest": 4}, "states_at_the_fermi_level_per_eV_per_atom_of_its_element": {"Ti 3d": 0.71, "Sn 5s": 0.018, "Sn 5p": 0.19, "C 2p": 0.045}}, "structure": {"cell": {"a": 3.164, "c": 13.738}, "sites": [["Ti", "4f", "1/3", "2/3", 0.5809], ["Sn", "2c", "1/3", "2/3", 0.25], ["C", "2a", 0, 0, 0]], "relaxed_in": "r²SCAN", "starting_structure": "a calculated one from the Materials Project"}, "ground_state": {"method": "r²SCAN", "program": "our DFT code", "energy_above_hull_meV_per_atom": 0, "magnetic_order": "none"}, "notes_on_the_results": {"notes": ["Part of Sn 5p lies far down, among the s bands, which pull its lower mark down to −8.4 eV, and can pull its centre too, which comes out at −3.63 eV, so neither is given as a value.", "Part of Ti 3d lies far down, among the s bands, which pull its lower mark down to −6.7 eV, so that isn't given as a value.", "Within 1.5 eV of the Fermi level the density of states, per eV and atom and averaged over about 0.1 eV, is highest (1.06) at +1.20 eV. Within 1.5 eV of the Fermi level it is lowest (0.29) at −0.50 eV."]}, "run_times": {"this_property": ["Our DFT code, r²SCAN single point with density of states (8 atoms, 507 k-points, 2,880-point k-mesh for the density of states): 19 s on 4 vCPUs (AMD EPYC)."]}}